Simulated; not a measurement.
{"formula": "BeSiAs2", "space_group": "I-42d", "property": "point defect", "of": {"defect": "interstitial Be"}, "method": {"name": "r²SCAN supercell at one k-point, searched from several starting structures in PBEsol, corrected for its size, and set against HSE06's band edges", "program": "VASP 6.6.1, with our DFT code for the band edges and the permittivity, and pydefect 0.10.1 for the correction", "known_error": "This sort of defect wasn't checked systematically, but donors' levels deeper than 0.1 eV were 0.4 eV from measured ones on average, and anion vacancies' 0.6 eV; formation energies were 0.5 eV off for Schottky and Frenkel pairs, nearly all in halides, and a like calculation of neutral oxygen vacancies was 0.8 eV off."}, "notes": ["Charges from +2 to −2 were calculated, in a supercell of 48 atoms whose images lie 10.0 Å apart. There, at one mean-value k-point, away from Γ, VASP relaxed eleven defect structures with PBEsol, and then, with r²SCAN, the best at each charge that the defect held. A relaxation stops, often at its first step in the second functional, once it is predicted to gain under 4 meV more in the first or 8 meV in the second, and that gain is counted. One that runs out of steps may have up to 50 meV left. The size correction (after Kumagai and Oba) uses a static permittivity of 10.5 to 10.8 by axis.", "The remaining notes are on the crystal's structure and ground state.", "The gap in r²SCAN is typically 20 to 30% too narrow, by our tests."], "caution": "Some of these results are doubtful; see the notes after them.", "structure": {"cell": {"a": 5.334, "c": 10.646}, "sites": [["Be", "4a", 0, 0, 0], ["Si", "4b", 0, 0, 0.5], ["As", "8d", 0.2331, 0.25, 0.125]], "relaxed_in": "r²SCAN", "starting_structure": "a calculated one from the Materials Project"}, "values": {"host_band_gap_eV": 1.66, "stable_charges": [2, 1, 0], "transition_levels": [{"charges": "+2/+1", "above_valence_band_eV": 0.68, "below_conduction_band_eV": 0.98}, {"charges": "+1/0", "above_valence_band_eV": 1.14, "below_conduction_band_eV": 0.52}], "formation_energy_with_fermi_level_at_valence_band_top_eV": {"+2": 1.28, "+1": 1.96, "0": 3.1, "-1": 5.07, "-2": 7.28}, "formation_energy_with_fermi_level_in_mid_gap_eV": 2.79, "growth_for_these_energies": {"favours_the_defect": "most", "chemical_potentials_from_elements_at_0_K_eV": {"Be": 0.0}, "in_equilibrium_with": ["elemental Be"]}, "opposite_growth": {"chemical_potentials_from_elements_at_0_K_eV": {"Be": -0.85}, "in_equilibrium_with": ["solid SiAs₂ from the Materials Project"], "adds_to_formation_energy_eV": 0.85}, "unpaired_electrons": {"+2": 0, "+1": 1, "0": 0}, "capture_of_a_carrier": {"charge_before": 2, "captures": "electron", "zero_phonon_line_eV": 0.98, "relaxation_energy_eV": 0.43, "mean_phonon_energy_meV": null, "huang_rhys_factor": null, "classical_barrier_to_nonradiative_capture_eV": null, "emission_peak_if_radiative_eV": 0.55, "emission_width_at_300_K_eV": 0.35}}, "ground_state": {"method": "r²SCAN", "program": "our DFT code", "energy_above_hull_meV_per_atom": 0, "magnetic_order": "none"}, "notes_on_the_results": {"notes": ["Aligned by the mean electrostatic potential, HSE06's valence-band top lies 0.24 eV below r²SCAN's, and its conduction-band bottom 0.10 eV above r²SCAN's, whose gap is 1.32 eV with the supercell's settings. Unless it is said below, a deep level stays put while those edges move, so its depth changes by that edge's shift.", "No negative state was found to be stable in the gap (though the crossing (0/−1) lies only 0.31 eV inside the conduction band).", "At a charge of +2, it has 4 As at 2.29 to 2.33 Å, 3 Be at 2.62 to 2.70 Å and 1 Si at 2.77 Å. At a charge of +1, with one unpaired electron and 46% of the atoms' spin on one Be, it has 2 Be at 2.12 to 2.33 Å, 3 As at 2.32 to 2.57 Å and 2 Si at 2.53 Å. At a charge of 0, it has 2 Be at 2.12 to 2.37 Å, 2 As at 2.31 to 2.44 Å and 2 Si at 2.35 to 2.38 Å.", "At a charge of +2 the defect can capture an electron from the conduction-band bottom, which frees 0.98 eV. The atoms then rearrange, by 7.8 amu^½ Å in mass-weighted distance, and give 0.43 eV to phonons, so the emission peaks at 0.55 eV. An atom moves by 1.5 Å or more, so that distance is too long if a like site lies nearer. By the forces that set off that motion, the phonons' mean energy is 11 meV, and so the Huang–Rhys factor is 38. That makes the band 0.16 eV wide at half its height in the cold, and 0.35 eV at 300 K. The two states' parabolas cross 0.18 eV up, which is the classical barrier to capture without light. Any error in HSE06's gap passes into these energies. One pair of parabolas doesn't describe so long a move, so the phonons' energy, the Huang–Rhys factor and the barrier can't be trusted. In our tests in GaN, this method's emission peaks were 0.15 to 0.9 eV too low.", "At a charge of −1 and −2, where it isn't stable, the last carriers may be the band's own, which only so small a cell holds near the defect. Each charge's spin was chosen in PBEsol, at a k-point that splits degenerate levels, so a higher one may be the true one. Only its likeliest places were calculated, so a lower one may have been missed. Only the nearest neighbours are listed, so longer bonds may be left out."]}, "run_times": {"this_property": ["Our DFT code, r²SCAN single point (8 atoms, 75 k-points): 7 s on 4 vCPUs (AMD EPYC).", "Our DFT code, HSE06 single point with band energies (8 atoms, 5×5×5 k-mesh, bands at 2 k-points): 38 s on 16 vCPUs (AMD EPYC).", "Our DFT code, r²SCAN single point with band energies (8 atoms, 147 k-points, bands at 4 k-points): 8 s on 4 vCPUs (AMD EPYC).", "Our DFT code, r²SCAN DFPT Γ-point phonons, permittivity and Born charges with their ground state (8 atoms, 147 k-points, further k-points of its own for the field's response): 25 s on 16 vCPUs (AMD EPYC).", "pydefect, finite-size charge corrections, 15 runs: 2 to 3 s each on 4 vCPUs, summing to 34 s.", "Its runs, timed or not, include those on the perfect crystal, and any on an element, but not those behind its hull of competing phases."]}}